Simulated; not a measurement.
{"formula": "Ba3Bi2O8", "space_group": "R-3m", "property": "band gap", "method": {"name": "HSE06, without phonons or spin–orbit coupling, but for the values that name the coupling", "program": "dft", "known_error": "In our tests on 150 semiconductors to which it gave 1 to 4 eV, HSE06 missed the measured gap by 0.3 eV on average, and was up to about 1 eV too narrow in ionic ones."}, "notes": ["The change that spin–orbit coupling makes to the gap is from HSE06 made self-consistent with it."], "structure": {"cell": {"a": 6.215, "c": 21.662}, "sites": [["Ba", "3a", 0, 0, 0], ["Ba", "6c", 0, 0, 0.199], ["Bi", "6c", 0, 0, 0.406], ["O", "6c", 0, 0, 0.3144], ["O", "18h", 0.1579, 0.8421, 0.1024]], "relaxed_in": "r²SCAN", "starting_structure": "a calculated one from the Open Quantum Materials Database"}, "values": {"band_gap_eV": 2.93, "gap_type": "direct", "valence_top_at": "Γ", "conduction_bottom_at": "Γ", "least_direct_gap_eV": 2.93, "band_gap_with_spin_orbit_eV": 2.94, "least_direct_gap_with_spin_orbit_eV": 2.94}, "ground_state": {"method": "r²SCAN", "program": "dft", "energy_above_hull_meV_per_atom": 99, "band_gap_eV": 1.9, "band_gap_with_spin_orbit_eV": 1.92, "magnetic_order": "none"}, "run_times": {"this_property": ["HSE06 single point with band energies (13 atoms, 50 k-points, bands at 2 k-points): 19 s on 16 vCPUs (AMD EPYC).", "HSE06 single point (13 atoms, 16 k-points): 8 s on 16 vCPUs (AMD EPYC).", "HSE06+SOC single point (13 atoms, 16 k-points): 34 s on 16 vCPUs (AMD EPYC).", "Together these used 16 vCPU-minutes."]}}